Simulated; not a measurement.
{"formula": "La6RuPt3", "space_group": "P2_1/c", "property": "Mössbauer parameters", "of": {"nucleus": "99Ru"}, "method": {"name": "r²SCAN", "program": "dft", "known_error": "In our tests its isomer shifts missed 11 measured ones by 0.06 mm/s on average, of a range of 1.9."}, "notes": ["The parameters are for atoms at rest. Velocities are for the γ ray of 89.4 keV. The coupling is eQVzz, for the excited level's tabulated quadrupole moment Q of +231 mb (Stone, IAEA, INDC(NDS)-0833, 2021).", "The isomer shift is against Ru metal, from the density at the nucleus by a straight line that is fitted to the measured shifts of 11 sites. Four of those are complex ions, which we calculated in salts of our own choice. We haven't compared this nucleus's calculated couplings with measured ones.", "Spin–orbit coupling is left out, which can move the gradients at and beside Pt. In our tests it moved some heavy elements' by next to nothing, and Bi's in Bi₂Se₃ by over half."], "structure": {"cell": {"a": 7.116, "b": 7.738, "c": 12.838, "beta": 122.75}, "sites": [["La", "4e", 0.0838, 0.0671, 0.244], ["La", "4e", 0.2554, 0.6885, 0.0817], ["La", "4e", 0.3862, 0.177, 0.0748], ["Ru", "2a", 0, 0, 0], ["Pt", "2d", 0.5, 0, 0.5], ["Pt", "4e", 0.3004, 0.101, 0.7551]], "relaxed_in": "r²SCAN", "starting_structure": "a calculated one from the Alexandria database"}, "values": {"sites": {"Ru": {"isomer_shift_mm_per_s": 0.46, "quadrupole_coupling_mm_per_s": 0.27, "Vzz_1e21_V_per_m2": 3.5, "asymmetry": 0.53, "Vzz_axis": "at 16° to its shortest bond (to La)"}}}, "ground_state": {"method": "r²SCAN", "program": "dft", "energy_above_hull_meV_per_atom": 37, "magnetic_order": "none"}, "notes_on_the_results": {"notes": ["By Löwdin's projections, Ru's d orbitals hold 7.57 electrons, and dxy + dx²−y² − (dxz + dyz)/2 − dz² is 0.00, with z along the axis of Vzz. These counts move charge from anions to cations, so they compare only between sites with like neighbours, and to about 0.03 electron. A positive imbalance makes Vzz more positive, but uneven p orbitals, which aren't counted, often outweigh it."]}, "run_times": {"this_property": ["r²SCAN single point with electric field gradients, 2 runs (20 atoms): 21 s (168 k-points) and 35 s (336 k-points) on 16 vCPUs (AMD EPYC).", "r²SCAN single point (20 atoms, 168 k-points): 2.0 min on 16 vCPUs (Intel Xeon).", "Together these used 47 vCPU-minutes."]}}